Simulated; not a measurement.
{"formula": "SnO2", "crystal": "SnO2", "space_group": "P4_2/mnm", "property": "how much a point defect lowers the lattice thermal conductivity", "of": {"defect": "F on O's site", "site": "4f (0.3058, 0.3058, 0)", "charge": 1, "unpaired_electrons": 0, "guest's_distance_from_that_site_in_r²SCAN_Å": 0.02, "masses_amu": {"F": 19.0, "O": 16.0}, "1e20_per_cm3_as_percent_of_the_atoms": 0.12}, "series": ["Defects on O's site in SnO2, at a charge of +1, as scatterers of heat", "F on O's site in SnO2, at each charge, as a scatterer of heat", "F on O's site in different crystals, at a charge of +1, as a scatterer of heat"], "method": {"programs": "VASP 6.6.1 for the forces, phono3py 4.13 for three-phonon scattering and the Boltzmann equation, FourPhonon 1.3 for four-phonon scattering, and our own scripts for the sum over the three lowest branches, isotope scattering (by Tamura's formula), relaxations, force constants and T-matrix", "steps": ["The defect's spin and starting structure were taken from a separate search of ours in VASP, among several structures. By that search's energies in r²SCAN, set against HSE06's band edges, this is its stable charge for Fermi levels from 0 to 2.83 eV above the valence-band top, in a gap of 2.85 eV.", "It was relaxed in r²SCAN in supercells of 72 and 192 sites, and from r²SCAN's structure in HSE06 and in PBEsol in 72, each at that method's own lattice constants, in a uniform background charge. Its distances and stretching constants are given for the large supercell in r²SCAN, and for the small one in the other two.", "In each of those, force constants were calculated for the guest and its first neighbours, and for any far-moved or spin-bearing atoms and their neighbours, by moves of ±0.02 Å, with symmetry used for equivalent atoms. In r²SCAN's small supercell that was done for the nearest 17 atoms, out to about the second neighbours, and every method takes the outer ones' part from there. HSE06 and PBEsol take the change from the small supercell to the large one from r²SCAN. Further out, to about 9 Å, the change in the force constants comes from the defect's strain and the pure crystal's third-order constants.", "Each phonon's rate of scattering is the T-matrix's, which holds to all orders for one defect in an endless crystal (after Mingo and others, 2010). It's averaged over the defect's orientations, multiplied by the concentration, and added to the phonon's other rates. A rate that is given for a frequency is a weighted mean over the phonons within about 12% of it, each scaled to it as the fourth power (or within about 20% and as the square, for the pure crystal's). So near a sharp resonance it can be far from the rate at that very frequency. Mass and bonds interfere, so their separate parts don't add up to the whole. A resonance here is a frequency at which one scattering channel's phase shift rises through an odd multiple of π/2, where that channel scatters as strongly as it can. It may be sharp or very broad, and is counted only if the shift goes on by at least 0.1π before it falls back. The shifts are found with the crystal's spectrum smoothed over about 0.2% of its highest frequency, so a resonance that needs a sharper feature of that spectrum, such as a flat band's edge, isn't counted. In 200 tests on coarser grids of frequencies and wavevectors, 96% gave the same result within 3%. In the others the lowest resonance moved by up to 60%, or was found on only one grid.", "The pure crystal was relaxed in each method, at 0 K and with no thermal expansion. HSE06's was relaxed in r²SCAN with the hybrid's change in the forces and stress added, as found in a supercell of 72 atoms.", "Its harmonic force constants come from moving each atom by ±0.02 Å, in r²SCAN in a supercell of 192 atoms. HSE06's and PBEsol's are those, plus the method's own difference from r²SCAN in 72 atoms. Each supercell has one k-point, away from Γ, and a cutoff of 420 eV. The dipoles' long-range part has VASP's Born charges in PBEsol, and the electronic permittivity in r²SCAN from our DFT code. It's multiplied by 1.06 in HSE06 and 0.89 in PBEsol, as fitted to their distant force constants.", "Its third- and fourth-order constants were fitted to the forces in small, randomly shaken supercells, in r²SCAN and in PBEsol. HSE06 has no fit of its own. It takes r²SCAN's, with the third order multiplied by 1.00, the ratio of the two methods' cubic forces in one shaken supercell.", "The conductivity is the lattice's alone, with three-phonon, four-phonon and natural isotope scattering, and is a mean over directions unless one is named. Relaxation times were summed over a mesh of 7,225 wavevectors, except in the three lowest branches, which our own script summed over 6,000 distinct ones that crowd towards Γ. There the three- and four-phonon rates are interpolated, with the three-phonon ones near Γ calculated on meshes two and four times as fine. For longer waves than were calculated, both are taken to fall as the square of the frequency. What the full solution of the Boltzmann equation adds to the relaxation times' result was taken from a mesh of 1,053 wavevectors, and the tunnelling between branches was added."], "known_error": "This method missed our pass mark against measurements at 300 K. For 11 impurities that give few free carriers, r²SCAN's added thermal resistivity is typically off by a factor of 1.6, either way, where the mark was 1.5. The worst three are off by 2.5 to 3, and the conductivity itself typically by 22%. Of 21 pairs of their samples that differ clearly, 15 are in the right order. A twelfth impurity gave no result. No oxide is in that check. It's much worse for dopants that give free carriers. For five in Si, 3C-SiC and GaN, the measured added resistivity is typically four times r²SCAN's, and can be far more, probably because the carriers' own scattering is left out. So these values aren't those of a crystal with that many free carriers. The change in the force constants is cut off beyond the nearest atoms, in every method alike. Against r²SCAN's own forces for a frozen sound wave, on ten dopants, that put the bonds' part of the scattering off by about 10% in the middle of the acoustic band, and by a typical factor of 1.5 (2.7 at worst) at the lowest frequencies tested, either way. Against published calculations of 12 defects, r²SCAN's added resistivity is within 40% for nine. For three shallow dopants it's about two to four times smaller than theirs, which we haven't explained."}, "results": {"r²SCAN": {"mean_conductivity_at_300_K_without_free_carriers_W_per_m_K": {"pure": 47.4, "1e17 per cm³": 47.4, "1e18 per cm³": 47.4, "1e19 per cm³": 46.9, "1e20 per cm³": 43.3, "1e21 per cm³": 28.6}, "defects_per_cm3_that_lower_it_by": {"a tenth": 1.2e+20, "half": "over 1e21"}, "with_1e20_defects_per_cm3": {"fall_at_300_K_percent": 8.7, "added_thermal_resistivity_at_300_K_m_K_per_kW": 2.0, "conductivity_at_300_K_with_part_of_the_scattering_W_per_m_K": {"the change of mass alone": 47.3, "the change of the bonds alone": 43.5}, "other_conductivities_W_per_m_K": {"across c, at 300 K": {"pure": 41.5, "with_defects": 38.2}, "along c, at 300 K": {"pure": 59.2, "with_defects": 53.5}, "at 200 K": {"pure": 80.8, "with_defects": 69.8}, "at 400 K": {"pure": 33.2, "with_defects": 31.1}, "at 600 K": {"pure": 20.8, "with_defects": 20.0}, "with boundaries that limit free paths to 20 nm, at 300 K": {"pure": 12.1, "with_defects": 11.3}, "with boundaries that limit free paths to 100 nm, at 300 K": {"pure": 23.9, "with_defects": 21.7}, "with boundaries that limit free paths to 1000 nm, at 300 K": {"pure": 37.8, "with_defects": 34.0}}, "below_which_half_of_the_heat_is_carried_by_relaxation_times_at_300_K": {"frequency_THz": {"pure": 3.1}, "free_path_nm": {"pure": 80}}, "mean_scattering_rates_of_phonons_at_300_K_per_ns": {"1.5 THz": {"by_the_defects": 0.2, "by_their_mass_alone": 0.00046, "by_their_bonds_alone": 0.2, "in_the_pure_crystal": 15}, "2 THz": {"by_the_defects": 0.82, "by_their_mass_alone": 0.0014, "by_their_bonds_alone": 0.82, "in_the_pure_crystal": 26}, "3 THz": {"by_the_defects": 9.7, "by_their_mass_alone": 0.0063, "by_their_bonds_alone": 9.6, "in_the_pure_crystal": 52}, "4 THz": {"by_the_defects": 14, "by_their_mass_alone": 0.035, "by_their_bonds_alone": 14, "in_the_pure_crystal": 90}, "6 THz": {"by_the_defects": 34, "by_their_mass_alone": 0.7, "by_their_bonds_alone": 23, "in_the_pure_crystal": 170}, "8 THz": {"by_the_defects": 45, "by_their_mass_alone": 4.1, "by_their_bonds_alone": 40, "in_the_pure_crystal": 230}}}, "lowest_resonance": {"frequency_THz": 6.5}, "the_guest's_neighbours": [{"to": "1 Sn", "distance_Å": 2.18, "stretching_constant_eV_per_Å2": 2.1}, {"to": "2 Sn", "distance_Å": 2.21, "stretching_constant_eV_per_Å2": 1.7}, {"to": "1 O", "distance_Å": 2.59, "stretching_constant_eV_per_Å2": 3.5}], "O's_neighbours_in_the_pure_crystal": [{"to": "3 Sn", "distance_Å": 2.07, "stretching_constant_eV_per_Å2": 7.8}, {"to": "1 O", "distance_Å": 2.62, "stretching_constant_eV_per_Å2": 4.7}], "principal_stiffnesses_against_moving_that_atom_alone_eV_per_Å2": {"F": [3.1, 6.4, 11.7], "O in the pure crystal": [4.5, 16.4, 24.6]}}, "HSE06": {"mean_conductivity_at_300_K_without_free_carriers_W_per_m_K": {"pure": 47.9, "1e17 per cm³": 47.9, "1e18 per cm³": 47.9, "1e19 per cm³": 47.4, "1e20 per cm³": 43.7, "1e21 per cm³": 28.6}, "defects_per_cm3_that_lower_it_by": {"a tenth": 1.2e+20, "half": "over 1e21"}, "with_1e20_defects_per_cm3": {"fall_at_300_K_percent": 8.9, "added_thermal_resistivity_at_300_K_m_K_per_kW": 2.0, "conductivity_at_300_K_with_part_of_the_scattering_W_per_m_K": {"the change of mass alone": 47.8, "the change of the bonds alone": 43.9}, "other_conductivities_W_per_m_K": {"across c, at 300 K": {"pure": 41.7, "with_defects": 38.3}, "along c, at 300 K": {"pure": 60.4, "with_defects": 54.4}, "at 200 K": {"pure": 82.1, "with_defects": 70.6}, "at 400 K": {"pure": 33.6, "with_defects": 31.5}, "at 600 K": {"pure": 21.0, "with_defects": 20.2}, "with boundaries that limit free paths to 20 nm, at 300 K": {"pure": 12.4, "with_defects": 11.5}, "with boundaries that limit free paths to 100 nm, at 300 K": {"pure": 24.1, "with_defects": 21.8}, "with boundaries that limit free paths to 1000 nm, at 300 K": {"pure": 38.1, "with_defects": 34.3}}, "below_which_half_of_the_heat_is_carried_by_relaxation_times_at_300_K": {"frequency_THz": {"pure": 3.1}, "free_path_nm": {"pure": 83}}, "mean_scattering_rates_of_phonons_at_300_K_per_ns": {"1.5 THz": {"by_the_defects": 0.21, "by_their_mass_alone": 0.00044, "by_their_bonds_alone": 0.21, "in_the_pure_crystal": 14}, "2 THz": {"by_the_defects": 0.87, "by_their_mass_alone": 0.0013, "by_their_bonds_alone": 0.87, "in_the_pure_crystal": 25}, "3 THz": {"by_the_defects": 8.6, "by_their_mass_alone": 0.0055, "by_their_bonds_alone": 8.7, "in_the_pure_crystal": 51}, "4 THz": {"by_the_defects": 15, "by_their_mass_alone": 0.023, "by_their_bonds_alone": 15, "in_the_pure_crystal": 90}, "6 THz": {"by_the_defects": 34, "by_their_mass_alone": 0.61, "by_their_bonds_alone": 24, "in_the_pure_crystal": 170}, "8 THz": {"by_the_defects": 48, "by_their_mass_alone": 5.6, "by_their_bonds_alone": 44, "in_the_pure_crystal": 220}}}, "lowest_resonance": {"frequency_THz": 6.7}, "the_guest's_neighbours": [{"to": "3 Sn", "distance_Å": 2.2, "stretching_constant_eV_per_Å2": 1.7}, {"to": "1 O", "distance_Å": 2.59, "stretching_constant_eV_per_Å2": 3.7}], "O's_neighbours_in_the_pure_crystal": [{"to": "3 Sn", "distance_Å": 2.06, "stretching_constant_eV_per_Å2": 7.6}, {"to": "1 O", "distance_Å": 2.61, "stretching_constant_eV_per_Å2": 5.0}], "principal_stiffnesses_against_moving_that_atom_alone_eV_per_Å2": {"F": [3.2, 6.4, 11.6], "O in the pure crystal": [4.9, 16.7, 24.6]}}, "PBEsol": {"mean_conductivity_at_300_K_without_free_carriers_W_per_m_K": {"pure": 38.6, "1e17 per cm³": 38.6, "1e18 per cm³": 38.6, "1e19 per cm³": 38.3, "1e20 per cm³": 35.5, "1e21 per cm³": 24.0}, "defects_per_cm3_that_lower_it_by": {"a tenth": 1.3e+20, "half": "over 1e21"}, "with_1e20_defects_per_cm3": {"fall_at_300_K_percent": 8.0, "added_thermal_resistivity_at_300_K_m_K_per_kW": 2.2, "conductivity_at_300_K_with_part_of_the_scattering_W_per_m_K": {"the change of mass alone": 38.5, "the change of the bonds alone": 35.7}, "other_conductivities_W_per_m_K": {"across c, at 300 K": {"pure": 33.7, "with_defects": 31.3}, "along c, at 300 K": {"pure": 48.3, "with_defects": 44.0}, "at 200 K": {"pure": 65.4, "with_defects": 57.1}, "at 400 K": {"pure": 27.1, "with_defects": 25.6}, "at 600 K": {"pure": 16.9, "with_defects": 16.3}, "with boundaries that limit free paths to 20 nm, at 300 K": {"pure": 10.9, "with_defects": 10.3}, "with boundaries that limit free paths to 100 nm, at 300 K": {"pure": 20.7, "with_defects": 18.9}, "with boundaries that limit free paths to 1000 nm, at 300 K": {"pure": 31.4, "with_defects": 28.6}}, "below_which_half_of_the_heat_is_carried_by_relaxation_times_at_300_K": {"frequency_THz": {"pure": 3.0}, "free_path_nm": {"pure": 68}}, "mean_scattering_rates_of_phonons_at_300_K_per_ns": {"1.5 THz": {"by_the_defects": 0.24, "by_their_mass_alone": 0.00053, "by_their_bonds_alone": 0.24, "in_the_pure_crystal": 19}, "2 THz": {"by_the_defects": 1.1, "by_their_mass_alone": 0.0016, "by_their_bonds_alone": 1.1, "in_the_pure_crystal": 33}, "3 THz": {"by_the_defects": 16, "by_their_mass_alone": 0.012, "by_their_bonds_alone": 16, "in_the_pure_crystal": 65}, "4 THz": {"by_the_defects": 11, "by_their_mass_alone": 0.09, "by_their_bonds_alone": 11, "in_the_pure_crystal": 110}, "6 THz": {"by_the_defects": 38, "by_their_mass_alone": 3.7, "by_their_bonds_alone": 31, "in_the_pure_crystal": 170}, "8 THz": {"by_the_defects": 39, "by_their_mass_alone": 1.6, "by_their_bonds_alone": 29, "in_the_pure_crystal": 310}}}, "lowest_resonance": {"frequency_THz": 6.0}, "the_guest's_neighbours": [{"to": "1 Sn", "distance_Å": 2.19, "stretching_constant_eV_per_Å2": 1.8}, {"to": "2 Sn", "distance_Å": 2.21, "stretching_constant_eV_per_Å2": 1.9}, {"to": "1 O", "distance_Å": 2.59, "stretching_constant_eV_per_Å2": 3.3}], "O's_neighbours_in_the_pure_crystal": [{"to": "3 Sn", "distance_Å": 2.07, "stretching_constant_eV_per_Å2": 7.3}, {"to": "1 O", "distance_Å": 2.61, "stretching_constant_eV_per_Å2": 4.4}], "principal_stiffnesses_against_moving_that_atom_alone_eV_per_Å2": {"F": [2.6, 6.0, 11.0], "O in the pure crystal": [3.7, 15.3, 22.7]}}}, "agreement": "At 300 K, 1e20 of these defects per cm³ lower the mean conductivity by 8.7% in r²SCAN, 8.9% in HSE06 and 8% in PBEsol. So the methods agree closely on the added resistivity, whose largest value is 1.12 times the smallest. Beside that of the O that it replaces, the guest's mean stiffness is 54% lower in r²SCAN, 54% lower in HSE06 and 53% lower in PBEsol. In every method the change of the bonds alone scatters more than that of mass. The lowest resonance is at 6.5 THz in r²SCAN, 6.7 THz in HSE06 and 6.0 THz in PBEsol.", "structure": {"host": {"cell_in_Å": {"r²SCAN": {"a": 4.765, "c": 3.207}, "HSE06": {"a": 4.756, "c": 3.194}, "PBEsol": {"a": 4.772, "c": 3.216}}, "sites_in_r²SCAN": [["Sn", "2a", 0.0, 0.0, 0.0], ["O", "4f", 0.3058, 0.3058, 0.0]], "starting_structure": "a measured one from the Crystallography Open Database"}, "the_guest's_place_in_r²SCAN_as_fractions_of_the_cell": [0.303, 0.303, 0.0], "nearby_atoms_in_r²SCAN_in_Å_from_the_guest_with_x_along_a_and_y_in_the_plane_of_a_and_b": [["F", 0.0, 0.0, 0.0], ["Sn", -1.54, -1.54, 0.0], ["Sn", 1.01, 1.01, 1.69], ["Sn", 1.01, 1.01, -1.69], ["O", 1.83, 1.83, 0.0], ["O", -0.5, -2.34, 1.58], ["O", -2.34, -0.5, 1.58], ["O", -0.5, -2.34, -1.58], ["O", -2.34, -0.5, -1.58], ["O", -0.51, 2.36, 1.59], ["O", 2.36, -0.51, 1.59], ["O", -0.51, 2.36, -1.59], ["O", 2.36, -0.51, -1.59], ["O", 0.03, 0.03, 3.2], ["O", 0.03, 0.03, -3.2], ["O", 1.86, -2.89, 0.0], ["O", -2.89, 1.86, 0.0]]}, "notes": {"on all the methods": ["These values are for this defect alone, spread at random, with no clusters or precipitates. The higher concentrations may be far more than the crystal can dissolve.", "A charged defect comes with free carriers or with other defects that balance its charge, and their own scattering is left out, as is any heat that carriers conduct. For a shallow dopant, the free carriers can scatter more than the dopant does.", "The charge's pull on the ions is included only within the supercell. In 16 tests in r²SCAN, carrying it on to 11 Å by Coulomb's law typically raised the added resistivity by about 10% (from −4 to +21%), so it's probably a little low here, unless other charges screen that pull. The rates at the lowest frequencies typically rose by half, and at most nearly threefold, while some others fell. In 56 more tests it moved the lowest resonance by over 10% in about a tenth, and at most by a factor of two.", "Spin–orbit coupling is left out.", "In r²SCAN, the added resistivity at 1e20 per cm³ changes by 1.8% without the finest mesh of wavevectors, by relaxation times, and by 7.4% if the second neighbours' own force constants come from the strain alone.", "The pure crystal's own force constants and scattering rates were calculated once beforehand, in 563 core-hours, which the runs below leave out.", "VASP prints its BRMIX warning once in a charged cell's first, rough run, since that starts from neutral atoms' density. That one is harmless."]}, "run_times": ["r²SCAN relaxation in VASP (72 atoms): 465 s on 16 vCPUs (AMD EPYC).", "r²SCAN force constants in VASP, 2 runs (72 atoms): 1,743 to 1,877 s each on 16 vCPUs (Intel Xeon).", "the change in the force constants, and the supercell's stability, 4 runs: 1 to 3 s each on 4 vCPUs (AMD EPYC, Intel Xeon).", "r²SCAN relaxation in VASP (192 atoms): 1,727 s on 32 vCPUs (AMD EPYC).", "r²SCAN force constants in VASP, 4 runs (192 atoms): 2,911 to 5,304 s each on 32 vCPUs (AMD EPYC, Intel Xeon).", "the T-matrix, and the Boltzmann equation in phono3py, 3 runs: 230 to 351 s each on 16 vCPUs (AMD EPYC).", "the scattering's phase shifts, for any resonances, 3 runs: 70 to 82 s each on 16 vCPUs (AMD EPYC).", "HSE06 relaxation in VASP (72 atoms): 778 s on 32 vCPUs (AMD EPYC).", "HSE06 force constants in VASP, 4 runs (72 atoms): 1,355 to 1,882 s each on 32 vCPUs (AMD EPYC).", "PBEsol relaxation in VASP (72 atoms): 156 s on 16 vCPUs (Intel Xeon).", "PBEsol force constants in VASP (72 atoms): 1,009 s on 16 vCPUs (AMD EPYC)."]}